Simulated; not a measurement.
{"molecule": "NMe3", "what": "The cross section and rate for the ionisation of trimethylamine by electrons, with its polarisability, in the gas", "formula": "C3H9N", "smiles": "CN(C)C", "about": "Each species is calculated as one molecule in vacuum, in its lowest form found. Molecules are chosen to fill series, and some have never been made.", "series": ["The ions of alkylamines, in the gas"], "method": {"structure": "The lowest form found of the neutral, a singlet, from starts that the learned potential OrbMol-v2 proposed. It was relaxed in ωB97X-D3(BJ), in PySCF.", "cross_section": "The binary-encounter-Bethe (BEB) model of Kim and Rudd (Phys. Rev. A 50, 3954), a formula with no fitted constant, on the binding and kinetic energies of Hartree–Fock orbitals from PySCF 2.15.1. Those are in def2-TZVP. The level with the largest share (100%) of the orbital that ωB97X-D3(BJ)'s ion lacks is moved to ωB97M-V's vertical ionisation energy, as is any that lies above that, and the others keep Hartree–Fock's energies, which are often too deep. The rates depend strongly on those levels, so they're rougher than the peak. It's the total over all the ions that a collision gives, but leaves out excitation followed by autoionisation. Orbitals of like energies are listed together.", "on_G₀W₀'s_levels": "The same sum, on ωB97X-D3(BJ)'s orbitals in that basis, with their binding energies from PySCF's G₀W₀ (density-fitted, by analytic continuation), and with no level moved. Each estimates a band of the photoelectron spectrum, without spin–orbit coupling, though beyond about 20 eV a real band often breaks up into satellites. Levels that DFT puts deeper than 40 eV only keep DFT's energies, and are marked so. A level's make-up is Löwdin's, in the free atoms' orbitals.", "dipole_and_polarisability": "ωB97M-V without its VV10 term, in PySCF, with all electrons in x2c-TZVPPall and diffuse functions. The polarisability is the electronic part alone, from the dipole in small static fields."}, "checks_against_measurements": ["On 13 measured peak cross sections of main-group molecules (etchants, CO2 and halides of Si, Ga, Ge and Sn), BEB on Hartree–Fock's levels is off by a mean of 1.54 Å² (20.6%), and it misses the limits that were set beforehand (20% in values, 50% in their differences, and 85% of those with the right sign). Its mean signed error is -9.8%, and its largest is 3.71 Å². Its differences between related molecules are 38% off, and 10 of the 11 that are clearly not zero have the right sign. On those 13, BEB on G₀W₀'s levels is off by 22.7%, and misses the limits too. On 7 more (alcohols, oxides of nitrogen and C2H2), which are too few to judge, the two are off by 12.5% and 20.6%, or 16.1% and 19.5% with a rough value for SiMe4.", "The rates, and the cross sections away from the peak, aren't checked.", "On 240 measured photoelectron bands up to 20 eV, of 50 small closed-shell molecules with no metal (matched in order), G₀W₀ is off by a mean of 0.24 eV (1.6%) and at most 1.0 eV, which passes the limit of 3% that was set beforehand. On 58 measured first bands of closed shells, many with heavy atoms, G₀W₀ is off by a mean of 0.15 eV (1.3%) and at most 0.5 eV, which passes the limit of 3% that was set beforehand. Radicals' aren't checked.", "On 16 measured polarisabilities (of hydrides, halides, three metallocenes and OsO4), ωB97M-V is off by a mean of 0.31 Å³ (3.6%), which passes the limit of 6% that was set beforehand, as do its trends. Its mean signed error is -2.2%, and its largest is 0.93 Å³. Its differences between related molecules are 11% off, and 23 of the 23 that are clearly not zero have the right sign."], "vertical_ionisation_energy_eV": {"ωB97M-V": 8.45, "PBE0-D3(BJ)": 8.29, "r²SCAN-D4": 8.19, "B2GP-PLYP-D3(BJ)": 8.43, "CCSD(T)": 8.52}, "Hartree–Fock_orbitals_[binding_eV,kinetic_eV,electrons]": [[9.6, 43.2, 2, "moved to the ionisation energy"], [13.6, 35.5, 4], [14.0, 29.2, 2], [14.7, 27.8, 4], [17.1, 30.5, 4], [17.4, 26.4, 2], [21.8, 37.9, 2], [25.7, 36.8, 4], [33.3, 46.4, 2], [305.9, 436.0, 6], [423.0, 601.9, 2]], "BEB_cross_section_Å²": {"10 eV": 0.256, "12 eV": 0.581, "15 eV": 1.25, "20 eV": 3.46, "30 eV": 6.98, "50 eV": 10.1, "70 eV": 10.8, "100 eV": 10.6, "200 eV": 8.42, "500 eV": 4.95, "1000 eV": 3.0}, "its_peak": {"eV": 76, "Å²": 10.8}, "BEB_rate_coefficient_for_Maxwellian_electrons_m³_per_s": {"kT = 2 eV": {"value": 3.2e-16, "with_the_methods'_highest_and_lowest_ionisation_energies": [3e-16, 3.7e-16]}, "kT = 3 eV": {"value": 2.1e-15, "with_the_methods'_highest_and_lowest_ionisation_energies": [2.1e-15, 2.4e-15]}, "kT = 5 eV": {"value": 1.3e-14, "with_the_methods'_highest_and_lowest_ionisation_energies": [1.3e-14, 1.4e-14]}, "kT = 10 eV": {"value": 7e-14, "with_the_methods'_highest_and_lowest_ionisation_energies": [7e-14, 7.2e-14]}}, "on_G₀W₀'s_levels": {"G₀W₀_levels_[binding_eV,kinetic_eV,electrons,make-up]": [[8.7, 44.3, 2, "67% N 2p, 23% H 1s"], [12.9, 35.9, 4, "51% C 2p, 29% H 1s"], [13.3, 30.0, 2, "57% C 2p, 42% H 1s"], [14.0, 28.6, 4, "58% C 2p, 36% H 1s"], [16.0, 31.4, 4, "51% C 2p, 23% H 1s"], [16.1, 26.2, 2, "52% C 2p, 24% H 1s"], [19.8, 38.9, 2, "37% H 1s, 25% C 2p"], [23.0, 37.8, 4, "47% C 2s, 31% H 1s"], [28.6, 47.1, 2, "42% N 2s, 27% C 2s"], [279.9, 435.5, 6, "99% C 1s", "DFT's"], [391.9, 601.4, 2, "100% N 1s", "DFT's"]], "BEB_cross_section_Å²": {"10 eV": 0.199, "12 eV": 0.502, "15 eV": 1.4, "20 eV": 3.92, "30 eV": 7.79, "50 eV": 11.0, "70 eV": 11.7, "100 eV": 11.4, "200 eV": 9.03, "500 eV": 5.28, "1000 eV": 3.2}, "its_peak": {"eV": 74, "Å²": 11.7}, "BEB_rate_coefficient_for_Maxwellian_electrons_m³_per_s": {"kT = 2 eV": 3e-16, "kT = 3 eV": 2.2e-15, "kT = 5 eV": 1.4e-14, "kT = 10 eV": 7.8e-14}, "agreement": "Its first level, at 8.68 eV, is 3% above ωB97M-V's vertical ionisation energy. Its peak is 8% above that on Hartree–Fock's levels, and its rate at kT = 3 eV is 3% above theirs."}, "in_ωB97M-V": {"dipole_moment_D": 0.57, "mean_polarisability_Å³": 7.69}, "atoms_in_ωB97X-D3(BJ)_Å": "C 0.000 0.000 0.000; N 0.303 -1.361 0.404; C -0.269 -2.326 -0.517; C 1.733 -1.561 0.560; H -1.091 0.141 -0.057; H 0.397 0.709 0.743; H 0.434 0.261 -0.992; H -0.072 -3.349 -0.159; H 0.146 -2.236 -1.547; H -1.360 -2.189 -0.576; H 2.131 -0.853 1.304; H 2.293 -1.414 -0.391; H 1.932 -2.582 0.920", "run_times": ["ωB97X-D3(BJ) relaxations of a neutral species, with its vibrations, and its single points in four functionals and with spin–orbit coupling, and its ions at that structure, its Hartree–Fock orbitals and its dipole in small fields, in PySCF (13 atoms): 304 s on 4 vCPUs (AMD EPYC).", "ωB97X-D3(BJ) single points of a neutral and its cation, with the neutral's Hartree–Fock orbitals and G0W0 levels, in PySCF (13 atoms): 33 s on 4 vCPUs (AMD EPYC)."]}